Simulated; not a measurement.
{"formula": "Li2Cr(CO3)(PO4)", "space_group": "P2_1", "property": "refractive index and optical absorption", "method": {"name": "r²SCAN+U by independent particles, moved to HSE06's gap, without excitons, local fields, phonons or spin–orbit coupling", "program": "dft", "known_error": "We have no test on magnets, and in our tests on 54 other crystals with direct gaps over 1.2 eV, it missed the refractive index measured below the gap by 3% on average."}, "notes": ["In a magnet one shift for all transitions is crude, and those within an ion's own shell, which colour many such crystals, are missing.", "The onsets share the error of HSE06's gap. In our tests on 44 magnetic insulators of 3d metals, HSE06 missed the measured gap, mostly an edge of absorption, by 0.7 eV on average, and was usually too wide.", "The remaining notes are on the crystal's structure and ground state.", "In our tests on oxides, the gap in r²SCAN with a U missed measured ones by 0.5 eV on average, and was about as often too wide as too narrow.", "r²SCAN+U can choose the wrong magnetic order, or give one to a crystal that really has none."], "values": {"refractive_index_at_long_wavelengths": 1.67, "electronic_permittivity": 2.78, "refractive_index_at_589_nm": 1.69, "refractive_index_at_589_nm_by_polarisation": {"along b": 1.63, "at 22° from a": 1.66, "at 16° from c": 1.76}, "birefringence_at_long_wavelengths": 0.123, "birefringence_at_589_nm": 0.13, "abbe_number": 49, "onset_of_direct_absorption_at_1_per_μm_eV": 5.24, "onset_above_band_gap_eV": 0.05, "onset_of_direct_absorption_at_10_per_μm_eV": 6.3, "direct_absorption_at_589_nm_per_μm": 0, "efficiency_of_an_ideal_solar_cell_0.5_μm_thick_by_direct_absorption_percent": 0.0}, "structure": {"cell": {"a": 4.977, "b": 6.304, "c": 8.227, "beta": 95.97}, "sites": [["Li", "2a", 0.2086, 0, 0.0999], ["Li", "2a", 0.2642, 0.2806, 0.7221], ["Cr", "2a", 0.2054, 0.4919, 0.3237], ["C", "2a", 0.3261, 0.4923, 0.047], ["P", "2a", 0.2707, 0.9954, 0.4176], ["O", "2a", 0.0738, 0.4901, 0.0782], ["O", "2a", 0.1341, 0.0141, 0.5733], ["O", "2a", 0.1635, 0.8073, 0.3074], ["O", "2a", 0.2094, 0.1838, 0.3009], ["O", "2a", 0.4002, 0.4645, 0.908], ["O", "2a", 0.4216, 0.467, 0.5392], ["O", "2a", 0.4952, 0.5199, 0.1764]], "relaxed_in": "r²SCAN+U (U = 1 eV on Cr)", "starting_structure": "a calculated one from the Materials Project"}, "ground_state": {"method": "r²SCAN+U", "program": "dft", "energy_above_hull_meV_per_atom": 27, "magnetic_order": "antiferromagnetic"}, "notes_on_the_results": {"notes": ["Every transition is moved up by 1.59 eV, which makes the least direct gap 5.22 eV, as in HSE06. The band gap in HSE06 is 5.19 eV, and without phonons nothing is absorbed between the two.", "The transition across r²SCAN+U's least direct gap is weak: its Kane energy 2|p|²/m is 0.01 eV, as a mean over polarisations. The first transition at that point whose mean Kane energy is 1 eV or more lies 1.35 eV higher.", "Some polarisation reaches 1 per μm at 5.22 eV, and at 5.72 eV all of them do, a spread of 0.50 eV. The first polarisation lies at 18° from c and the last at 16° from a, 51° apart. In between, the strongest absorption falls back to 1.0 per μm, at 5.45 eV.", "Up to 12 eV, the mean ε₂, smoothed by 0.1 eV, has peaks of 1.9 at 6.6 eV, 2.7 at 8.0 eV and 3.0 at 9.6 eV."]}, "run_times": {"this_property": ["HSE06 single point with band energies (48 atoms, 12 k-points, bands at 8 k-points, spin-polarised): 3.2 min on 16 vCPUs (Intel Xeon).", "r²SCAN+U single point with independent-particle optics (48 atoms, 80 k-points, 20-point k-mesh for the optics, 283 bands, k·p interpolation between the k-points, spin-polarised): 4.0 min on 16 vCPUs (Intel Xeon).", "r²SCAN+U single point with independent-particle optics (48 atoms, 80 k-points, 1 k-point for the optics, 95 empty bands, spin-polarised): 6.1 min on 16 vCPUs (Intel Xeon).", "Together these used 3.6 vCPU-hours."]}}